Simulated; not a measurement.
{"series": "The resistivity of foreign atoms on the Si site of Ta2Si", "what_changes": "the foreign element", "about": "These values are gathered from the members' own records, and the series may have further members that aren't given here. A pair of members is compared in the methods that have both. The methods disagree on it if two put it in opposite orders, each by more than any stated margin, and it's otherwise too close to tell if one is within that margin. Signs are counted likewise. A percentage is null where the mean size is within the margin. Agreement between methods doesn't show that they're right.", "quantities": [{"quantity": "the added resistivity in the dilute limit, in µΩ·cm per at.%, as a mean over directions", "methods_and_checks": ["The cold residual resistivity of a lone relaxed defect, by plane-wave PAW DFT, with no spin–orbit coupling. This method passed its lab check on elemental metals. The main method differed from the measured residual resistivities of 67 solutes and vacancies, in 12 elemental metals, by 30% on average, where our limit for passing is 35%. The 6 vacancies were off by a factor of 1.6 on average (5 too high), and the 12 solutes in cobalt by a factor of 1.6 on average (11 too low). The worst was a magnetic solute, too low by a factor of 4.9 in r²SCAN, but within a quarter in three other functionals. The main method differed from 6 less certain values, among them Ru's only two, by a factor of 2.3 on average. We found no measurement for Rh, Ir or a compound."], "members": [{"member": "C", "note": "Spin–orbit coupling, which these values lack, raises the small cell's by 30%.", "r²SCAN": 15.0, "PBEsol": 13.8, "RPBE": 14.4, "LAK": 14.2}, {"member": "N bound to a vacancy on the Si site", "note": "Spin–orbit coupling, which these values lack, raises the small cell's by 42%.", "r²SCAN": 37.4, "PBEsol": 39.0, "RPBE": 37.7, "LAK": 34.5}, {"member": "O bound to a vacancy on the Si site", "note": "Spin–orbit coupling, which these values lack, raises the small cell's by 54%.", "r²SCAN": 33.3, "PBEsol": 33.2, "RPBE": 33.4, "LAK": 31.6}, {"member": "Cl", "note": "Spin–orbit coupling, which these values lack, raises the small cell's by 80%.", "r²SCAN": 16.6, "PBEsol": 20.6, "RPBE": 17.4, "LAK": 14.0}], "agreement": {"margin": 0.1, "all methods": {"on_each_member's_sign": {"agree": 4, "disagree": 0}, "on_each_pair's_order": {"agree": 5, "disagree": 1}}, "PBEsol against r²SCAN": {"on_each_member's_sign": {"agree": 4, "disagree": 0}, "on_each_pair's_order": {"agree": 6, "disagree": 0}, "mean_difference": 1.08, "mean_absolute_difference_as_percent_of_the_mean_size": 6.7, "mean_absolute_difference_in_changes_between_members_as_percent_of_their_mean_size": 20.6}, "RPBE against r²SCAN": {"on_each_member's_sign": {"agree": 4, "disagree": 0}, "on_each_pair's_order": {"agree": 6, "disagree": 0}, "mean_difference": 0.15, "mean_absolute_difference_as_percent_of_the_mean_size": 1.8, "mean_absolute_difference_in_changes_between_members_as_percent_of_their_mean_size": 5.2}, "LAK against r²SCAN": {"on_each_member's_sign": {"agree": 4, "disagree": 0}, "on_each_pair's_order": {"agree": 5, "disagree": 1}, "mean_difference": -2.0, "mean_absolute_difference_as_percent_of_the_mean_size": 7.8, "mean_absolute_difference_in_changes_between_members_as_percent_of_their_mean_size": 8.6}}}]}